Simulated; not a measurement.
{"formula": "Pt3Sb", "space_group": "I4/mmm", "property": "relaxed structure and formation energy", "method": {"name": "r²SCAN", "program": "our DFT code", "known_error": "On compounds other than oxides and halides in our tests, it missed measured formation enthalpies by 0.06 eV per atom and volumes by 1.6% on average. Its competing phases and elements may have used any of our builds. Put on one zero, their energies agreed within 0.13 meV per atom in nine of ten, but about one magnetic run in fifty ended in another state."}, "notes": ["A learned potential took the relaxation's first steps, and DFT finished it. No distortion of lower symmetry was looked for, except any that an order of spins or orbitals brings, so the crystal may be unstable against one.", "The values with spin–orbit coupling rest on a further run, with no atom moved. All the others leave it out. In our tests on six compounds, our DFT code and VASP differed by 0.01 eV per atom on average in the coupling's effect on the formation energy.", "The hull is built from a list of measured and predicted phases of these elements, in the same method. Most of those were relaxed by a learned potential and then loosely by DFT, which in a few left the potential's cell as it was.", "In our tests the cohesive energies of 22 transition metals missed by 0.4 eV per atom on average, and a compound carries its elements' errors in proportion.", "The states at the Fermi level are averaged over about 0.1 eV.", "A label such as Pt1 counts that element's sites, in the structure's order.", "The formation energy is relative to fcc Pt and rhombohedral Sb.", "The relaxed crystal is itself among the listed phases, one from the Materials Project."], "caution": "Some of these results are doubtful; see the notes after them.", "structure": {"cell": {"a": 3.951, "c": 17.229}, "sites": [["Pt", "4c", 0, 0.5, 0], ["Pt", "4d", 0, 0.5, 0.25], ["Pt", "4e", 0, 0, 0.1135], ["Sb", "4e", 0, 0, 0.3641]], "relaxed_in": "r²SCAN", "before_relaxation": {"source": "a calculated one from the Materials Project", "space_group": "I4/mmm", "cell": {"a": 3.954, "c": 17.205}, "sites": [["Pt", "4c", 0, 0.5, 0], ["Pt", "4d", 0, 0.5, 0.25], ["Pt", "4e", 0, 0, 0.1137], ["Sb", "4e", 0, 0, 0.3642]]}}, "values": {"formation_energy_eV_per_atom": -0.186, "energy_above_hull_meV_per_atom": 79, "cohesive_energy_eV_per_atom": 5.08, "band_gap_eV": 0.0, "states_at_fermi_level_per_eV_per_atom": 0.13, "unenhanced_sommerfeld_coefficient_mJ_per_K2_per_mol_of_atoms": 0.32, "density_g_per_cm3": 17.46, "volume_Å3_per_atom": 16.81, "magnetic_order": "none", "formation_energy_with_spin_orbit_eV_per_atom": -0.133, "band_gap_with_spin_orbit_eV": 0.0, "states_at_fermi_level_with_spin_orbit_per_eV_per_atom": 0.18, "dimensions_of_bonding": 3, "is_polar": false, "nearest_neighbours_Å": {"Pt–Pt": 2.78, "Pt–Sb": 2.79}, "neighbours": {"Pt1": "8 Pt (4 at 2.78 and 4 at 2.79 Å) and 4 Sb at 3.06 Å [cuboctahedron]", "Pt2": "4 Sb at 2.79 Å and 8 Pt (4 at 2.79 and 4 at 3.07 Å) [cuboctahedron]", "Pt3": "8 Pt (4 at 2.78 and 4 at 3.07 Å) and 4 Sb at 2.82 Å [cuboctahedron]", "Sb": "12 Pt (4 at 2.79, 4 at 2.82 and 4 at 3.06 Å) [cuboctahedron]"}, "shortest_distances_of_other_pairs_Å": {"Sb–Sb": 3.95}, "lowest_mixture_of_other_formulas": [{"formula": "Pt5Sb2", "space_group": "Cmcm", "share_of_atoms": 0.875, "formation_energy_eV_per_atom": -0.302, "structure_is_by_analogy": true}, {"formula": "Pt", "share_of_atoms": 0.125}], "energy_above_that_mixture_meV_per_atom": 79}, "notes_on_the_results": {"notes": ["Another structure of this formula, one built by analogy with a form of Ni₃Sb, in space group I4/mmm too but with its atoms arranged differently, lies 79 meV per atom above the crystal.", "Not all of this formula's structures in our list were calculated, and another may lie nearer to the crystal in energy than the one that is 79 meV per atom higher.", "No lower state came from starting with parallel spins.", "Its electrons could fill whole bands, but these overlap the next by at least 0.77 eV."]}, "run_times": {"relaxation_and_ground_state": ["Our DFT code, r²SCAN single point, 5 runs (8 atoms): from 7 s (64 k-points, spin-polarised) to 19 s (675 k-points) on 4 vCPUs (Intel Xeon), summing to 61 s.", "Our DFT code, r²SCAN relaxation (8 atoms, 400 k-points, 6 steps): 7 s on 16 vCPUs (AMD EPYC).", "Our DFT code, r²SCAN single point with band energies (8 atoms, 400 k-points, bands at 157 k-points): 31 s on 4 vCPUs (Intel Xeon).", "Our DFT code, r²SCAN single point with density of states (8 atoms, 144 k-points, 1,152-point k-mesh for the density of states): 18 s on 4 vCPUs (Intel Xeon).", "Our DFT code, r²SCAN+SOC single point with density of states (8 atoms, 144 k-points, 1,152-point k-mesh for the density of states): 17 s on 16 vCPUs (AMD EPYC).", "Together these used 14 vCPU-minutes."]}}